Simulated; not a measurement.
{"formula": "SnTe5", "space_group": "P2/m", "property": "Mössbauer parameters", "of": {"nucleus": "119Sn"}, "method": {"name": "r²SCAN+rVV10", "program": "dft", "known_error": "In our tests its isomer shifts missed 27 measured ones by 0.12 mm/s on average, and its splittings were typically a quarter off, and too large for tin(II)."}, "notes": ["The parameters are for atoms at rest. Velocities are for the γ ray of 23.87 keV. The splitting has the sign of eQVzz, for the excited level's tabulated quadrupole moment Q of −132 mb (Stone, IAEA, INDC(NDS)-0833, 2021).", "The isomer shift is against CaSnO₃ or SnO₂, from the density at the nucleus by a straight line that is fitted to the measured shifts of 27 sites. How well it ranks similar crystals hasn't been tested.", "Spin–orbit coupling is left out, which can move the gradients at and beside Sn and Te. In our tests it moved some heavy elements' by next to nothing, and Bi's in Bi₂Se₃ by over half."], "structure": {"cell": {"a": 5.629, "b": 4.244, "c": 8.106, "beta": 94.69}, "sites": [["Sn", "1a", 0, 0, 0], ["Te", "1f", 0, 0.5, 0.5], ["Te", "2m", 0.2882, 0, 0.3359], ["Te", "2n", 0.3327, 0.5, 0.8623]], "relaxed_in": "r²SCAN+rVV10", "starting_structure": "a calculated one from the Alexandria database"}, "values": {"sites": {"Sn": {"isomer_shift_mm_per_s": 2.65, "quadrupole_splitting_mm_per_s": 0.32, "Vzz_1e21_V_per_m2": -3.66, "asymmetry": 0.49, "Vzz_axis": "towards a neighbouring Te"}}}, "ground_state": {"method": "r²SCAN+rVV10", "program": "dft", "energy_above_hull_meV_per_atom": 42, "magnetic_order": "none"}, "notes_on_the_results": {"notes": ["By Löwdin's projections, Sn's valence shell holds 1.68 s and 2.22 p electrons, of which the p orbital along the axis of Vzz holds 0.76 electrons, and the two across it 0.73 each on average. These counts move charge from anions to cations, so they compare only between sites with like neighbours, and to about 0.03 electron. In our tests an imbalance of under 0.2 electron followed the gradient poorly. In a few test crystals an s electron was worth about +3.6 mm/s of shift, and a p electron −0.4."]}, "run_times": {"this_property": ["r²SCAN+rVV10 single point with electric field gradients, 2 runs (6 atoms): 15 s (1,008 k-points) and 22 s (2,080 k-points) on 16 vCPUs (AMD EPYC).", "r²SCAN+rVV10 single point (6 atoms, 432 k-points): 10 s on 16 vCPUs (AMD EPYC).", "Together these used 13 vCPU-minutes."]}}